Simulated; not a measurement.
{"reaction": "WCl2(OH)4 → WCl(OH)4 + Cl", "what": "Loss of Cl from dichlorotetrahydroxotungsten as a radical, in the gas", "ligands": {"OH": "hydroxo"}, "about": "Each species is calculated as one uncharged molecule in vacuum, in its lowest form found, whatever its form in a real solid, liquid or vapour. Molecules are chosen to fill series, and some have never been made.", "series": ["Loss of Cl from WCl2Z4 as a radical, in the gas", "Loss of Cl from WClₙ(OH)₆₋ₙ as a radical, in the gas"], "method": {"program": "The DFT code, in Gaussian basis sets, with all electrons and scalar relativity (X2C).", "structures": "Shapes, conformers and spins were searched with the learned potential OrbMol-v2. The lowest few of each spin were then relaxed in PBE0-D3(BJ), which also gave the harmonic vibrations. That used x2c-TZVPPall on C and H, and the energies' basis on other atoms.", "energies": "Single points on those structures, each with a search for lower electronic states, in x2c-TZVPPall (quadruple zeta from K on) with added diffuse functions, and with no counterpoise correction. Open shells are unrestricted, and so is a singlet where that lowers it. Each species has the spin that is lowest in ωB97M-V, which is the main method. ωB97M(2) is a double hybrid. Its second-order term can fail badly for a partly filled d shell, above all in the first row.", "CCSD(T)": "On restricted Hartree–Fock orbitals, in x2c-TZVPPall, plus MP2's change on going to x2c-QZVPPall with added diffuse functions. Hf to Hg instead have cc-pwCVTZ-PP and cc-pwCVQZ-PP, with core potentials. The valence is correlated, with any shells just under it, and the rest is frozen. It isn't extrapolated to a complete basis.", "thermal_terms": "An ideal gas at 1 bar, of rigid rotors with PBE0-D3(BJ)'s unscaled harmonic vibrations. The entropy of modes under about 100 cm⁻¹ is damped by Grimme's formula. Only one conformer counts, so entropies and free energies of floppy molecules are rough. All the methods share these terms, and the spin–orbit shift.", "charges_and_bond_orders": "Intrinsic charges and spin populations come from the DFT code's own form of intrinsic atomic orbitals, and bond orders are Wiberg–Mayer indices in similar orbitals.", "spin_orbit_coupling": "Its shift is that of self-consistent two-component PBE0, in a triple-zeta basis with spin–orbit core potentials on heavy atoms. A light degenerate radical has its first-order lowering instead, and a free F, Cl or Br atom has its hydride's shift plus that lowering (an atom's from the DFT code's built-in PBE atom)."}, "check_against_measurements": "On 30 measured transition metals' bond enthalpies (nearly all to F, Cl or methyl, and none of them to Zr or Hf), ωB97M-V is off by a mean of 18 kJ/mol (4.8%), and passes the marks that were set beforehand. Its changes between like molecules are 23% off, and 47 of the 49 clear ones have the right sign. The other methods' mean errors are PBE0-D3(BJ) 3.7%, r²SCAN-D4 6.2%, ωB97M(2) 5.3%, CCSD(T) 3.8% on 25. CCSD(T)'s leaves out 1 case with a free Cu atom or opposed spins, withheld by a rule made after this check showed that such values can be far off.", "check_of_the_search": "Of 139 random reactions that were searched again, with 2.5 times the effort and other random starts, 0 of 263 species and 2 of 32 saddles came out over 4 kJ/mol lower. The largest fall in a barrier was 41 kJ/mol (13%). The reaction enthalpies moved by a mean of 0.1 kJ/mol (0.04%). That leaves out 1 whose repeat hadn't ended.", "products_less_reactants": {"enthalpy_at_298_K_kJ_per_mol": {"ωB97M-V": 245.1, "PBE0-D3(BJ)": 262.4, "r²SCAN-D4": 290.5, "ωB97M(2)": 261.4, "CCSD(T)": 254.1}, "agreement": "The 5 values agree on its sign. They span 45 kJ/mol, or 19% of ωB97M-V's.", "its_parts_kJ_per_mol": {"ωB97M-V electronic energy": 253.7, "spin–orbit shift": -6.5, "PBE0-D3(BJ) zero-point energy": -4.6, "heating to 298 K": 2.5}, "PBE0-D3(BJ)_entropy_at_298_K_J_per_mol_K": 137, "ωB97M-V_Gibbs_energy_at_1_bar_kJ_per_mol": {"298 K": 204, "500 K": 176, "700 K": 148}, "D3(BJ)_dispersion's_part_of_PBE0's_value_kJ_per_mol": 9.4}, "the_broken_bond_in_PBE0-D3(BJ)": {"ligand": "Cl", "distances_Å": {"W–Cl": 2.403}, "bond_order": 0.68, "relaxed_force_constant_N_per_m": 140, "ligand's_intrinsic_charge_e": -0.45, "ligand's_Bader_charge_e": -0.61, "electronic_energy_to_part_the_unrelaxed_fragments_kJ_per_mol": 376, "their_relaxation_afterwards_kJ_per_mol": {"the rest": -105, "the ligand": 0}}, "ceilings_on_the_rate": {"method": "A rough ceiling, as no path was searched: the equilibrium constant, times the rate at which the two products would rejoin if every collision of hard spheres 5 Å across did so, and at most kT/h. A barrier to rejoining, a change of spin or the need to line up makes the real rate lower, perhaps by powers of ten. It's the forward rate alone, in the high-pressure limit, so a small molecule at a reactor's pressure can be far slower, and a surface far faster. The rates aren't checked against measurements, and an error of 10 kJ/mol changes one 8-fold at 300 °C. The methods share their entropies, whose error can be tenfold too, and isn't in the spread.", "200 °C": {"log10_of_the_rate_per_s": {"ωB97M-V": -10.0, "PBE0-D3(BJ)": -11.9, "r²SCAN-D4": -15.0, "ωB97M(2)": -11.8, "CCSD(T)": -11.0}, "spread_across_methods_in_powers_of_ten": 5.0, "in_ωB97M-V": {"set_by": "the products' parting", "ΔH_kJ_per_mol": 245, "log10_of_the_prefactor_of_exp(−ΔH/RT)_per_s": 17.0}}, "300 °C": {"log10_of_the_rate_per_s": {"ωB97M-V": -5.3, "PBE0-D3(BJ)": -6.9, "r²SCAN-D4": -9.5, "ωB97M(2)": -6.8, "CCSD(T)": -6.1}, "spread_across_methods_in_powers_of_ten": 4.1, "in_ωB97M-V": {"set_by": "the products' parting", "ΔH_kJ_per_mol": 245, "log10_of_the_prefactor_of_exp(−ΔH/RT)_per_s": 17.0}}, "400 °C": {"log10_of_the_rate_per_s": {"ωB97M-V": -2.0, "PBE0-D3(BJ)": -3.4, "r²SCAN-D4": -5.6, "ωB97M(2)": -3.3, "CCSD(T)": -2.7}, "spread_across_methods_in_powers_of_ten": 3.5, "in_ωB97M-V": {"set_by": "the products' parting", "ΔH_kJ_per_mol": 244, "log10_of_the_prefactor_of_exp(−ΔH/RT)_per_s": 16.9}}}, "species": [{"species": "WCl2(OH)4", "name": "dichlorotetrahydroxotungsten", "formula": "H4Cl2O4W", "spin": "singlet", "starts_relaxed": {"by the learned potential": 32, "by DFT, until clearly higher": 3}, "in_PBE0-D3(BJ)": {"bonds_to_the_centre": [{"ligand": "Cl", "count": 1, "distances_Å": {"W–Cl": 2.403}, "bond_order": 0.68, "relaxed_force_constant_N_per_m": 140, "ligand's_intrinsic_charge_e": -0.45}, {"ligand": "Cl", "count": 1, "distances_Å": {"W–Cl": 2.369}, "bond_order": 0.72, "relaxed_force_constant_N_per_m": 158, "ligand's_intrinsic_charge_e": -0.43}, {"ligand": "OH", "count": 3, "distances_Å": {"W–O": 1.869}, "bond_order": 1.01, "relaxed_force_constant_N_per_m": 395, "ligand's_intrinsic_charge_e": -0.28}, {"ligand": "OH", "count": 1, "distances_Å": {"W–O": 1.849}, "bond_order": 1.06, "relaxed_force_constant_N_per_m": 443, "ligand's_intrinsic_charge_e": -0.23}], "angles_degrees": {"Cl–W–Cl": [88], "Cl–W–O": [81, 83, 90, 93, 101, 171], "O–W–O": [89, 90, 99, 100, 161]}, "centre's_charge_e": {"intrinsic": 1.92, "Bader": 3.1}, "dipole_moment_D": 2.12, "highest_filled_level_eV": -8.4, "orbital_gap_eV": 4.82, "zero_point_energy_kJ_per_mol": 152.8, "entropy_at_298_K_J_per_mol_K": 428, "strongest_harmonic_infrared_bands_[cm⁻¹,km/mol]": [[639, 215], [654, 777], [3857, 160], [3880, 417], [3888, 158]], "atoms_Å": "W 0.000 0.000 0.000; Cl -1.381 0.360 -1.933; Cl 1.823 0.852 -1.250; O 0.194 -1.666 -0.824; H -0.167 -1.868 -1.690; O -0.634 1.689 0.404; H -1.245 2.196 -0.136; O 1.306 -0.171 1.330; H 2.205 0.108 1.135; O -1.239 -0.751 1.182; H -1.310 -1.702 1.293"}}, {"species": "WCl(OH)4", "name": "chlorotetrahydroxotungsten", "formula": "H4ClO4W", "spin": "doublet", "⟨S²⟩_in_ωB97M-V": 0.753, "starts_relaxed": {"by the learned potential": 44, "by DFT, until clearly higher": 2}, "in_PBE0-D3(BJ)": {"bonds_to_the_centre": [{"ligand": "Cl", "count": 1, "distances_Å": {"W–Cl": 2.402}, "bond_order": 0.62, "relaxed_force_constant_N_per_m": 156, "ligand's_intrinsic_charge_e": -0.52}, {"ligand": "OH", "count": 2, "distances_Å": {"W–O": 1.885}, "bond_order": 0.98, "relaxed_force_constant_N_per_m": 425, "ligand's_intrinsic_charge_e": -0.31}, {"ligand": "OH", "count": 2, "distances_Å": {"W–O": 1.864}, "bond_order": 0.99, "relaxed_force_constant_N_per_m": 416, "ligand's_intrinsic_charge_e": -0.32}], "angles_degrees": {"Cl–W–O": [88, 177], "O–W–O": [89, 93, 116, 128]}, "centre's_charge_e": {"intrinsic": 1.83, "Bader": 2.78}, "centre's_intrinsic_spin_population": 0.9, "dipole_moment_D": 0.41, "highest_filled_level_eV": -6.12, "orbital_gap_eV": 3.18, "zero_point_energy_kJ_per_mol": 148.1, "entropy_at_298_K_J_per_mol_K": 400, "strongest_harmonic_infrared_bands_[cm⁻¹,km/mol]": [[366, 218], [461, 189], [687, 475], [773, 170], [3860, 249]], "atoms_Å": "W 0.000 0.000 0.000; Cl 0.685 1.351 -1.864; O -0.456 -1.048 1.499; H 0.206 -1.159 2.189; O 1.700 0.287 0.762; H 2.286 0.838 0.231; O -0.135 -1.437 -1.180; H -0.075 -1.254 -2.122; O -1.291 1.291 0.374; H -1.445 1.977 -0.282"}}, {"species": "Cl", "name": "chlorine atom", "formula": "Cl", "smiles": "[Cl]", "spin": "doublet", "⟨S²⟩_in_ωB97M-V": 0.752}], "run_times": ["search over shapes, conformers and spins, with the learned potential OrbMol-v2, 2 runs (10 to 11 atoms): 112 to 148 s each on 4 vCPUs (AMD EPYC).", "PBE0-D3(BJ) relaxations and vibrations, in the DFT code, 2 runs (10 to 11 atoms): 463 to 490 s each on 8 vCPUs (AMD EPYC).", "single points in four functionals, with PBE0's charges and bond orders, in the DFT code, 2 runs (10 to 11 atoms): 108 to 145 s each on 8 vCPUs (AMD EPYC).", "PBE0-D3(BJ) relaxations and vibrations, in the DFT code (1 atoms): 5 s on 4 vCPUs (Intel Xeon).", "single points in four functionals, with PBE0's charges and bond orders, in the DFT code (1 atoms): 7 s on 4 vCPUs (Intel Xeon).", "PBE0 single points without and with spin–orbit coupling, in the DFT code, 3 runs (2 to 11 atoms): 3 to 76 s each on 4 vCPUs (AMD EPYC).", "CCSD(T) in a triple-zeta basis, and MP2 in a quadruple-zeta one, in the DFT code, 2 runs (10 to 11 atoms): 215 to 920 s each on 16 vCPUs (AMD EPYC).", "CCSD(T) in a triple-zeta basis, and MP2 in a quadruple-zeta one, in the DFT code (1 atoms): 4 s on 4 vCPUs (AMD EPYC).", "PBE0-D3(BJ) single points of the two unrelaxed fragments, in the DFT code (10 atoms): 31 s on 4 vCPUs (AMD EPYC)."]}